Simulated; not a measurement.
{"formula": "WMoCr14", "space_group": "P4/mmm", "property": "orbital make-up of the electronic states", "method": {"name": "r²SCAN, with Löwdin's projections of the states", "program": "our DFT code", "known_error": "In our tests on 61 crystals, our DFT code and VASP agreed within 0.05 eV on a centre and 1 point on a share nine times in ten, but another choice of orbitals often changes a share by 10 to 60% of itself, and typically moves a centre by 0.1 eV, or by 0.3 for an early metal's d and 0.7 for a metal's p."}, "notes": ["Our DFT code projects the states on free atoms' orbitals, made orthogonal by Löwdin's method, and our own script averages over energy, so counts and shares are approximate.", "A shell's centre is the mean energy of the middle 80% of its filled states, over all its element's atoms, and its marks are the means around their 10% and 90% points. Its count includes its share of the bonds, so a formally empty shell has one too.", "Energies are from the Fermi level, and states are counted down to −17 eV. A shell may have gaps between its marks, so its centre is a mean and needn't be a level. Weight in a distant band can pull a mark far out, and the centre too.", "Densities of states are of both spins, and are converged to about 5%, except beside narrow peaks and in dips. Those at the Fermi level are averaged over about 0.1 eV, so beside a steep edge they take in its tail.", "The rest of the states lies in shells that aren't named, such as most elements' outer s, or in no orbital, as between the atoms. Most metals' empty p shells aren't projected on, so their neighbours' counts and shares take in part of that weight.", "These states are calculated without spin–orbit coupling, which would split W 5d.", "The remaining notes are on the crystal's structure and ground state.", "r²SCAN puts the magnetic metals Cr, Fe and Co too low in energy beside many of their compounds, so one that has been made can seem unstable, most of all where that element is among its competing phases.", "The magnetic orders were compared without spin–orbit coupling, which is strong on W, and can change which is lowest.", "r²SCAN can give a metal moments that are too large, or that the real one lacks, and can choose the wrong order.", "r²SCAN's large moments on Cr made several metals' volumes over 5% too large in our tests."], "values": {"filled_shells": {"W 5d": {"electrons_per_atom": 5.0, "centre_eV": -2.86, "lower_mark_eV": -4.5, "upper_mark_eV": -1.1}, "Mo 4d": {"electrons_per_atom": 5.3, "centre_eV": -2.85, "lower_mark_eV": -4.5, "upper_mark_eV": -1.2}, "Cr 3d": {"electrons_per_atom": 5.0, "centre_eV": -2.5, "lower_mark_eV": -4.1, "upper_mark_eV": -1.3}}, "states_at_the_fermi_level_per_eV_per_atom": 0.15, "mean_states_per_eV_per_atom_in_ranges_from_the_fermi_level": {"−1.5 to 0 eV": 0.64, "−0.3 to 0 eV": 0.14, "0 to 0.3 eV": 0.17, "0 to 1.5 eV": 1.23}, "shares_at_the_fermi_level_percent": {"Cr 3d": 61, "Mo 4d": 5, "W 5d": 4, "the rest": 29}, "states_at_the_fermi_level_per_eV_per_atom_of_its_element": {"W 5d": 0.1, "Mo 4d": 0.12, "Cr 3d": 0.1}}, "structure": {"cell": {"a": 5.96, "c": 5.958}, "sites": [["W", "1a", 0, 0, 0], ["Mo", "1c", 0.5, 0.5, 0], ["Cr", "1b", 0, 0, 0.5], ["Cr", "1d", 0.5, 0.5, 0.5], ["Cr", "2e", 0, 0.5, 0.5], ["Cr", "2f", 0, 0.5, 0], ["Cr", "8r", 0.2501, 0.2501, 0.2514]], "relaxed_in": "r²SCAN", "starting_structure": "a calculated one from the Alexandria database"}, "ground_state": {"method": "r²SCAN", "program": "our DFT code", "energy_above_hull_meV_per_atom": 69, "magnetic_order": "ferrimagnetic"}, "notes_on_the_results": {"notes": ["Within 1.5 eV of the Fermi level the density of states, per eV and atom and averaged over about 0.1 eV, is highest (2.34) at +1.35 eV. Within 1.5 eV of the Fermi level it is lowest (0.12) at −0.05 eV."]}, "run_times": {"this_property": ["Our DFT code, r²SCAN single point with density of states (16 atoms, 6×6×6 k-mesh, 11×11×11 k-mesh for the density of states, spin-polarised): 2.6 min on 16 vCPUs (Intel Xeon)."]}}